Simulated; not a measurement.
{"formula": "MgCrPt6", "space_group": "P4/mmm", "property": "plasma frequency and Fermi velocity", "method": {"name": "r²SCAN", "program": "The DFT code and BoltzTraP2 26.3.1", "known_error": "In our tests on 28 metals, its plasma frequencies missed the measured ones by 13% in the median and were mostly too high, most of all in the magnets Fe and FeSn, at 1.7 and 2.6 times the measured."}, "notes": ["BoltzTraP2 interpolated the bands from 10584 irreducible k-points. The sums over the Fermi surface are at 300 K, without spin–orbit coupling. The plasma frequency is Drude's, unscreened. All electrons are taken to have one mean free path λ, which isn't calculated. Correlations that make electrons heavier are left out.", "These are the figures of the magnetic order that is given, and can change much with that order.", "The remaining notes are on the crystal's structure and ground state.", "r²SCAN can give a metal moments that are too large, or that the real one lacks, and can choose the wrong order."], "structure": {"cell": {"a": 3.908, "c": 7.845}, "sites": [["Mg", "1a", 0, 0, 0], ["Cr", "1b", 0, 0, 0.5], ["Pt", "1c", 0.5, 0.5, 0], ["Pt", "1d", 0.5, 0.5, 0.5], ["Pt", "4i", 0, 0.5, 0.254]], "relaxed_in": "r²SCAN", "starting_structure": "a calculated one from the Open Quantum Materials Database"}, "values": {"plasma_frequency_eV": 3.91, "rms_fermi_velocity_1e5_m_per_s": 2.61, "resistivity_times_mean_free_path_1e-16_ohm_m2": 10.4, "lowest_plasma_frequency_eV": 3.38, "highest_plasma_frequency_eV": 4.15, "resistivity_times_mean_free_path_along_best_axis_1e-16_ohm_m2": 9.18, "resistivity_times_mean_free_path_along_worst_axis_1e-16_ohm_m2": 14.0}, "ground_state": {"method": "r²SCAN", "program": "dft", "energy_above_hull_meV_per_atom": 0, "magnetic_order": "antiferromagnetic"}, "notes_on_the_results": {"notes": ["The plasma frequency is 4.15 eV in the ab plane and 3.38 along c, with a root mean square of 3.91. On their own k-mesh, these sums have 1.28 states per eV and atom at the Fermi level.", "The resistivity times λ is 9.18 × 10⁻¹⁶ Ω m² in the ab plane and 14.0 along c, with a harmonic mean of 10.4."]}, "run_times": {"this_property": ["r²SCAN single point with band energies, 59 runs (16 atoms, 392 k-points, spin-polarised): from 31 s (bands at 44 k-points) to 3.1 min (bands at 342 k-points) on 16 vCPUs, summing to 82 min.", "BoltzTraP2, band interpolation and Boltzmann transport, 5 runs (16 atoms, 28 bands): from 5 s (98 irreducible k-points) to 29 s (1,467 irreducible k-points) on 4 vCPUs (AMD EPYC), summing to 58 s.", "BoltzTraP2, band interpolation and Boltzmann transport, 2 runs (16 atoms, 28 bands): 84 s (3,900 irreducible k-points) and 10 min (10,584 irreducible k-points) on 32 vCPUs (Intel Xeon).", "Together these used 28 vCPU-hours."]}}